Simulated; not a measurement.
{"formula": "C24H22CuN4O10S2", "space_group": "P-1", "property": "relaxed structure and formation energy", "method": {"name": "r²SCAN+rVV10", "program": "dft", "known_error": "On molecular and organic crystals with hydrogen in our tests, none with a Hubbard U, it put 14 formation energies 0.1 eV per atom below their measured enthalpies, and made volumes 5% too small, on average. Its competing phases and elements may have used any of our builds. Put on one zero, their energies agreed within 0.13 meV per atom in nine of ten, but about one magnetic run in fifty ended in another state."}, "notes": ["The hull is built from a list of measured and predicted phases of these elements, in the same method. Most of those were relaxed by a learned potential and then loosely by DFT, which in a few left the potential's cell as it was.", "In our tests the cohesive energies of 22 transition metals missed by 0.4 eV per atom on average, and a compound carries its elements' errors in proportion.", "The formation energy leaves out zero-point energy, which matters with so much hydrogen, and in our tests those of compounds rich in N–H bonds lay 0.06 to 0.19 eV per atom below their measured enthalpies.", "The cohesive energy is relative to free atoms, and not to free molecules.", "An organic compound can lie far above the hull and still keep, since its bonds change only over high barriers.", "The groups are judged by their atoms' distances, and leave out bonds to metals.", "A label such as N1 counts that element's sites, in the structure's order.", "The formation energy is relative to N₂ molecules, H₂ molecules, fcc Cu, graphite, O₂ molecules and orthorhombic S₈.", "Our list of phases has no other structure of this formula, so none was compared.", "r²SCAN binds monovalent Cu in oxides too weakly against divalent Cu and the metal, by about 0.1 eV for each Cu atom in our test against measurement. So it makes Cu₂O unstable against CuO and Cu, though the real one is stable.", "Without a U, the gap in r²SCAN+rVV10 of a compound with moments on an open d shell can be several times too narrow.", "r²SCAN+rVV10 can choose the wrong magnetic order, or give one to a crystal that really has none."], "caution": "Some of these results are doubtful; see the notes after them.", "structure": {"cell": {"a": 7.85, "b": 8.399, "c": 10.743, "alpha": 92.94, "beta": 110.35, "gamma": 112.97}, "sites": [["N", "2i", 0.0998, 0.8638, 0.9181], ["N", "2i", 0.313, 0.2377, 0.3993], ["H", "2i", 0.0069, 0.7883, 0.3031], ["H", "2i", 0.0709, 0.3932, 0.3902], ["H", "2i", 0.1568, 0.8924, 0.5546], ["H", "2i", 0.182, 0.6811, 0.194], ["H", "2i", 0.2311, 0.5593, 0.7282], ["H", "2i", 0.2527, 0.2455, 0.8827], ["H", "2i", 0.2686, 0.355, 0.0131], ["H", "2i", 0.2699, 0.3015, 0.4581], ["H", "2i", 0.3523, 0.907, 0.0879], ["H", "2i", 0.4485, 0.712, 0.9728], ["H", "2i", 0.4707, 0.8777, 0.6936], ["Cu", "1a", 0, 0, 0], ["C", "2i", 0.0252, 0.6732, 0.7152], ["C", "2i", 0.0183, 0.2166, 0.2135], ["C", "2i", 0.1471, 0.7854, 0.3649], ["C", "2i", 0.1949, 0.6458, 0.7819], ["C", "2i", 0.1961, 0.1772, 0.2668], ["C", "2i", 0.2295, 0.8408, 0.5052], ["C", "2i", 0.2463, 0.7256, 0.3036], ["C", "2i", 0.2633, 0.839, 0.9822], ["C", "2i", 0.3156, 0.73, 0.9169], ["C", "2i", 0.4075, 0.8343, 0.5846], ["C", "2i", 0.4267, 0.7199, 0.381], ["C", "2i", 0.4917, 0.2264, 0.4759], ["O", "2i", 0.1759, 0.2595, 0.9334], ["O", "2i", 0.2247, 0.0885, 0.1853], ["O", "2i", 0.3072, 0.3955, 0.615], ["O", "2i", 0.3545, 0.1903, 0.7615], ["O", "2i", 0.3868, 0.5062, 0.1783], ["S", "2i", 0.4529, 0.3452, 0.7116]], "relaxed_in": "r²SCAN+rVV10", "before_relaxation": {"source": "a measured one from the Crystallography Open Database", "space_group": "P-1", "cell": {"a": 7.988, "b": 8.845, "c": 10.854, "alpha": 96.4, "beta": 110.31, "gamma": 111.84}, "sites": [["N", "2i", 0.0905, 0.8582, 0.9131], ["N", "2i", 0.3174, 0.2386, 0.4045], ["H", "2i", 0.036, 0.7919, 0.3136], ["H", "2i", 0.0723, 0.3814, 0.3889], ["H", "2i", 0.1796, 0.8916, 0.5498], ["H", "2i", 0.1901, 0.6861, 0.2064], ["H", "2i", 0.2065, 0.5734, 0.7183], ["H", "2i", 0.247, 0.245, 0.893], ["H", "2i", 0.258, 0.323, 0.0027], ["H", "2i", 0.292, 0.299, 0.4559], ["H", "2i", 0.3309, 0.8863, 0.067], ["H", "2i", 0.4074, 0.707, 0.9489], ["H", "2i", 0.4684, 0.8773, 0.6788], ["Cu", "1a", 0, 0, 0], ["C", "2i", 0.0111, 0.6721, 0.7032], ["C", "2i", 0.0272, 0.2194, 0.2205], ["C", "2i", 0.1543, 0.7884, 0.3652], ["C", "2i", 0.1767, 0.6449, 0.7674], ["C", "2i", 0.1989, 0.1769, 0.2717], ["C", "2i", 0.2398, 0.8469, 0.5066], ["C", "2i", 0.2469, 0.7248, 0.3013], ["C", "2i", 0.2497, 0.8317, 0.9748], ["C", "2i", 0.2966, 0.7247, 0.9044], ["C", "2i", 0.4137, 0.8392, 0.5839], ["C", "2i", 0.4237, 0.7179, 0.377], ["C", "2i", 0.4924, 0.2252, 0.4793], ["O", "2i", 0.1852, 0.2364, 0.9408], ["O", "2i", 0.2205, 0.0853, 0.1875], ["O", "2i", 0.3348, 0.4117, 0.6267], ["O", "2i", 0.3602, 0.2106, 0.7567], ["O", "2i", 0.3732, 0.51, 0.1669], ["S", "2i", 0.4646, 0.3544, 0.7176]]}}, "values": {"formation_energy_eV_per_atom": -0.344, "energy_above_hull_meV_per_atom": 217, "cohesive_energy_eV_per_atom": 5.02, "band_gap_eV": 1.65, "gap_is_direct": true, "least_direct_gap_eV": 1.65, "density_g_per_cm3": 1.82, "volume_Å3_per_atom": 9.47, "magnetic_order": "ferromagnetic", "kind_of_order_is_decided_in_this_method": false, "net_moment_μB_per_formula_unit": 1.0, "covalent_groups_of_non_metals_per_formula_unit": {"C12H9N2O4S": 2, "H2O": 2}, "dimensions_of_bonding": 0, "is_polar": false, "nearest_neighbours_Å": {"H–O": 0.97, "N–H": 1.03, "H–C": 1.08, "C–O": 1.25, "N–C": 1.33, "C–C": 1.38, "O–S": 1.46, "N–Cu": 1.94}, "neighbours": {"N1": "2 C at 1.33 and 1.35 Å (120° apart) and 1 Cu at 1.94 Å", "N2": "1 H at 1.03 Å and 2 C at 1.33 and 1.40 Å (C–N–C 130°)", "H1, H2, H3, H4, H5, H9, H10 and H11": "1 C at 1.08 Å", "H6 and H7": "1 O at 0.97 Å, facing 1 O at 1.82 to 1.87 Å (O–H···O 164 to 170°)", "H8": "1 N at 1.03 Å, facing 1 O at 1.70 Å (N–H···O 149°)", "Cu": "2 N at 1.94 Å and 4 O (2 at 2.00 and 2 at 2.38 Å) [CuN₂O₄ octahedron, uneven bonds, angles 82 to 98°]", "C1, C3, C4, C6, C7, C9 and C10": "1 H at 1.08 Å and 2 C at 1.38 to 1.40 Å (C–C–C 119 to 121°)", "C2 and C12": "1 N at 1.35 to 1.40 Å and 2 C at 1.38 to 1.49 Å", "C5": "1 O at 1.25 Å, 1 N at 1.33 Å and 1 C at 1.49 Å", "C8": "1 H at 1.08 Å, 1 N at 1.33 Å and 1 C at 1.39 Å (N–C–C 122°)", "C11": "2 C at 1.39 and 1.41 Å (120° apart) and 1 S at 1.78 Å", "O1": "2 H at 0.97 Å (108° apart) and 1 Cu at 2.38 Å", "O2": "1 C at 1.25 Å and 1 Cu at 2.00 Å (C–O–Cu 113°)", "O3, O4 and O5": "1 S at 1.46 to 1.47 Å", "S": "3 O (1 at 1.46 and 2 at 1.47 Å) and 1 C at 1.78 Å"}, "lowest_mixture_of_other_formulas": [{"formula": "C", "share_of_atoms": 0.341}, {"formula": "(NH4)4(CO3)(HCO3)2·H2O", "space_group": "Fmm2", "share_of_atoms": 0.294, "formation_energy_eV_per_atom": -0.915, "structure_is_from": "the Materials Project"}, {"formula": "(NH4)2CO3·H2O", "space_group": "Pnma", "share_of_atoms": 0.27, "formation_energy_eV_per_atom": -0.855, "structure_is_from": "OQMD"}, {"formula": "CuS2", "space_group": "Pnnm", "share_of_atoms": 0.048, "formation_energy_eV_per_atom": -0.214, "structure_is_from": "the Materials Project"}, {"formula": "H2O", "space_group": "R-3", "share_of_atoms": 0.048, "formation_energy_eV_per_atom": -1.067, "structure_is_from": "the Materials Project"}], "energy_above_that_mixture_meV_per_atom": 217}, "measured": ["Measured at an unlisted temperature: a = 7.988 Å, b = 8.845 Å, c = 10.854 Å, α = 96.40°, β = 110.31° and γ = 111.84° (Lumb et al., Inorganic chemistry, 2014; COD 4340298). The relaxed volume is 7.0% smaller. In the measured cell, the relaxed fractional coordinates put every atom but H within 0.26 Å of its measured place, and every H within 0.33 Å. A measured place of H is often rough, above all where it was found with X-rays, which hardly see H and put it too near the atom that it is bonded to."], "notes_on_the_results": {"notes": ["DFT reaches this structure both by itself and after a learned potential has taken the relaxation's first steps. No distortion of lower symmetry was looked for, except any that an order of spins or orbitals brings, so the crystal may be unstable against one.", "Its volume ends 7% smaller than in the measured structure from which it began. The calculation leaves out thermal and zero-point expansion.", "The strongest bonds, judged by their lengths, form separate CuC₂₄O₁₀N₄H₂₂S₂ groups, and the shortest contact between those is H–O at 1.82 Å. Between atoms other than H it is O–O at 2.77 Å.", "The magnetic order is undecided, since the lowest states are too close to rank with confidence. The spins lie 7.8 Å or more apart and hardly couple, so they would be paramagnetic at all but the lowest temperatures.", "The band gap is direct, at the zone-boundary point k = (0.5, 0, −0.5). Both edges of the gap belong to the minority spin. The valence bands are as high at Γ, to within 0.01 eV. The conduction bands are as low at the zone-boundary point k = (−0.5, 0.5, 0.5), to within 0.01 eV. Here k is in the reciprocal axes of the conventional cell."]}, "run_times": {"relaxation_and_ground_state": ["The learned potential PET-MAD, first guess at the structure, which DFT may not use (63 atoms): 24 s on 4 vCPUs (Intel Xeon).", "r²SCAN+rVV10 single point, 17 runs: from 9 s (63 atoms, 12 k-points, spin-polarised) to 38 s (126 atoms, 9 k-points, spin-polarised, light settings) on 16 vCPUs, summing to 5.5 min.", "r²SCAN+rVV10 relaxation, 7 runs (spin-polarised): from 13 s (63 atoms, 18 k-points, 2 steps) to 2.9 min (126 atoms, 40 k-points, 2 steps) on 16 vCPUs, summing to 9.1 min.", "r²SCAN+rVV10 single point with band energies, 2 runs (63 atoms, 80 k-points, spin-polarised): 1.7 min (bands at 82 k-points) and 2.0 min (bands at 68 k-points) on 16 vCPUs (Intel Xeon).", "Together these used 4.9 vCPU-hours."]}}